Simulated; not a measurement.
{"formula": "NaSr3FeO6", "space_group": "R-3c", "property": "relaxed structure and formation energy", "method": {"name": "r²SCAN+U (U = 2.5 eV on Fe)", "program": "dft", "known_error": "On oxides and halides with a U in our tests, it missed measured formation enthalpies by 0.03 eV per atom and volumes by 1% on average. Its competing phases and elements may have used any of our builds. Put on one zero, their energies agreed within 0.13 meV per atom in nine of ten, but about one magnetic run in fifty ended in another state."}, "notes": ["A learned potential took the relaxation's first steps, and DFT finished it. No distortion of lower symmetry was looked for, except any that an order of spins or orbitals brings, so the crystal may be unstable against one.", "The hull is built from a list of measured and predicted phases of these elements, in the same method. Most of those were relaxed by a learned potential and then loosely by DFT, which in a few left the potential's cell as it was.", "The energies of the metals with a U, and of O₂, F₂ and Cl₂, each have a shift that is fitted to measured formation enthalpies.", "The formation energy is relative to bcc Na, fcc Sr (ferromagnetic in r²SCAN, unlike the real metal; the moments lower that metal by about 8 meV per Sr atom), Fe's fitted energy and O₂'s fitted energy.", "Our list of phases has no other structure of this formula, so none was compared.", "In our tests on oxides, the gap in r²SCAN with a U missed measured ones by 0.5 eV on average, and was about as often too wide as too narrow.", "r²SCAN+U can choose the wrong magnetic order, or give one to a crystal that really has none."], "structure": {"cell": {"a": 9.488, "c": 11.412}, "sites": [["Na", "6a", 0, 0, 0.25], ["Sr", "18e", 0.3599, 0, 0.25], ["Fe", "6b", 0, 0, 0], ["O", "36f", 0.0202, 0.1721, 0.4034]], "relaxed_in": "r²SCAN+U (U = 2.5 eV on Fe)", "before_relaxation": {"source": "a guess, made by putting other elements into another crystal's structure, and relaxing or resizing it with learned potentials", "space_group": "R-3c", "cell": {"a": 9.469, "c": 11.417}, "sites": [["Na", "6a", 0, 0, 0.25], ["Sr", "18e", 0.3594, 0, 0.25], ["Fe", "6b", 0, 0, 0], ["O", "36f", 0.019, 0.1709, 0.4036]]}}, "values": {"formation_energy_eV_per_atom": -2.421, "energy_above_hull_meV_per_atom": 0, "band_gap_eV": 1.54, "gap_is_direct": false, "least_direct_gap_eV": 1.6, "density_g_per_cm3": 4.9, "volume_Å3_per_atom": 13.48, "magnetic_order": "antiferromagnetic", "kind_of_order_is_decided_in_this_method": true, "net_moment_μB_per_formula_unit": 0.0, "dimensions_of_bonding": 3, "is_polar": false, "nearest_neighbours_Å": {"Fe–O": 1.9, "Na–O": 2.34, "Sr–O": 2.54}, "neighbours": {"Na": "6 O at 2.34 Å [distorted NaO₆ trigonal prism]", "Sr": "8 O at 2.54 to 2.70 Å", "Fe": "6 O at 1.90 Å [FeO₆ octahedron]", "O": "1 Fe at 1.90 Å, 1 Na at 2.34 Å and 4 Sr at 2.54 to 2.70 Å"}, "shortest_distances_of_other_pairs_Å": {"Na–Fe": 2.85, "Sr–Fe": 3.19, "Na–Sr": 3.42, "Sr–Sr": 3.59}, "lowest_mixture_of_other_formulas": [{"formula": "Sr2FeO4", "space_group": "I4/mmm", "share_of_atoms": 0.636, "formation_energy_eV_per_atom": -2.517, "structure_is_from": "the Materials Project"}, {"formula": "Na2O2", "space_group": "P-62m", "share_of_atoms": 0.182, "formation_energy_eV_per_atom": -1.27, "structure_is_from": "the Materials Project"}, {"formula": "SrO", "space_group": "Fm-3m", "share_of_atoms": 0.182, "formation_energy_eV_per_atom": -3.05, "structure_is_from": "the Materials Project"}], "energy_above_that_mixture_meV_per_atom": -34}, "notes_on_the_results": {"notes": ["Through its 6 O, Na shares faces with 2 Fe, edges with 9 Sr, and corners with 6 Sr. Through its 8 O, Sr shares faces with 4 Sr and 2 Fe, edges with 3 Na and 4 Sr, and corners with 2 Na, 4 Sr and 2 Fe. Through its 6 O, Fe shares faces with 2 Na and 6 Sr, and corners with 6 Sr.", "The relaxed crystal is itself among the listed phases, one built by analogy with a form of NaSr₃RuO₆.", "Occupations of the d shells' natural orbitals, out of 1 for each spin, with U = 2.5 eV on Fe: Fe, majority 1.00 × 3, 0.71 × 2 and minority 0.43 × 2, 0.20 × 2, 0.19.", "The band gap is indirect, from the zone-boundary point k = (0.5, 0.5, 0) to Γ. The least direct gap lies at the zone-boundary point k = (0.5, 0.5, 0). Here k is in the reciprocal axes of the conventional cell."]}, "run_times": {"relaxation_and_ground_state": ["The learned potential PET-OMat, first guess at the structure, which DFT may not use (22 atoms): 9 s on 4 vCPUs (AMD EPYC).", "r²SCAN+U single point, 5 runs (spin-polarised): from 11 s (22 atoms, 32 k-points, light settings) to 24 s (44 atoms, 16 k-points, light settings) on 4 vCPUs, summing to 84 s.", "r²SCAN+U single point, 11 runs (spin-polarised): from 8 s (22 atoms, 100 k-points, light settings) to 39 s (44 atoms, 54 k-points, light settings) on 16 vCPUs, summing to 2.8 min.", "r²SCAN+U relaxation (22 atoms, 32 k-points, spin-polarised, 6 steps): 9 s on 16 vCPUs (AMD EPYC).", "r²SCAN+U single point (22 atoms, 32 k-points, light settings): 8 s on 4 vCPUs (AMD EPYC).", "r²SCAN+U single point with band energies, 3 runs (22 atoms, 128 k-points, spin-polarised): from 20 s (bands at 19 k-points) to 25 s (bands at 47 k-points) on 16 vCPUs (AMD EPYC), summing to 69 s.", "Together these used 72 vCPU-minutes."]}}